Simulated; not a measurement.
{"formula": "Rb2SnBi", "space_group": "Pbcm", "property": "Bader charges", "method": {"name": "r²SCAN+rVV10, with Bader's analysis of the density", "program": "our DFT code", "known_error": "In our tests on over 100 crystals, our DFT code's and VASP's mean charges of an element differed by 0.01 e in the median, and by about 0.3 e at most, in perchlorates, where our DFT code's match a calculation with all the electrons."}, "notes": ["A Bader charge is not an oxidation state: in a salt it's usually smaller, and in an alloy it also counts how the atoms share the space.", "Our own script averages the atoms' charges, and gives any maximum of the density on a bond between two like atoms of a non-metal or metalloid to those atoms.", "Electrons between the atoms, as in an electride, count as an atom's unless the density has a maximum there.", "The values leave out spin–orbit coupling."], "caution": "The crystal's structure or ground state is in some doubt; see the notes after the results.", "values": {"mean_charges_e": {"Rb": 0.71, "Sn": -0.34, "Bi": -1.08}, "mean_basin_volumes_Å3": {"Rb": 31.1, "Sn": 42.9, "Bi": 54.0}}, "structure": {"cell": {"a": 7.053, "b": 13.772, "c": 6.552}, "sites": [["Rb", "4d", 0.1134, 0.1634, 0.25], ["Rb", "4d", 0.336, 0.4883, 0.25], ["Sn", "4c", 0.5948, 0.25, 0], ["Bi", "4d", 0.166, 0.8893, 0.25]], "relaxed_in": "r²SCAN+rVV10", "starting_structure": "a calculated one, made by putting other elements into a structure from the Materials Project or the Crystallography Open Database and relaxing it with the learned potential PET-OMat"}, "ground_state": {"method": "r²SCAN+rVV10", "program": "our DFT code", "energy_above_hull_meV_per_atom": 0, "magnetic_order": "none"}, "notes_on_the_results": {"notes": ["The remaining notes are on the crystal's structure and ground state.", "The ground state's bands, in r²SCAN+rVV10, touch or overlap only slightly, and that functional can close a real gap."]}, "run_times": {"this_property": ["Our DFT code, r²SCAN+rVV10 single point with Bader charges (16 atoms, 144 k-points): 20 s on 16 vCPUs (Intel Xeon)."]}}